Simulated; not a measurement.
{"formula": "CoRuGa2", "space_group": "P4/mmm", "property": "orbital make-up of the electronic states", "method": {"name": "r²SCAN, with Löwdin's projections of the states", "program": "our DFT code", "known_error": "In our tests on 61 crystals, our DFT code and VASP agreed within 0.05 eV on a centre and 1 point on a share nine times in ten, but another choice of orbitals often changes a share by 10 to 60% of itself, and typically moves a centre by 0.1 eV, or by 0.3 for an early metal's d and 0.7 for a metal's p."}, "notes": ["Our DFT code projects the states on free atoms' orbitals, made orthogonal by Löwdin's method, and our own script averages over energy, so counts and shares are approximate.", "A shell's centre is the mean energy of the middle 80% of its filled states, over all its element's atoms, and its marks are the means around their 10% and 90% points. Its count includes its share of the bonds, so a formally empty shell has one too.", "Energies are from the Fermi level, and states are counted down to −12 eV, or −17 for Ga 4s and Ga 4p. A shell may have gaps between its marks, so its centre is a mean and needn't be a level. Weight in a distant band can pull a mark far out, and the centre too.", "Densities of states are of both spins, and are converged to about 5%, except beside narrow peaks and in dips. Those at the Fermi level are averaged over about 0.1 eV, so beside a steep edge they take in its tail.", "The rest of the states lies in shells that aren't named, such as most elements' outer s, or in no orbital, as between the atoms. Most metals' empty p shells aren't projected on, so their neighbours' counts and shares take in part of that weight.", "The remaining notes are on the crystal's structure and ground state.", "r²SCAN puts the magnetic metals Cr, Fe and Co too low in energy beside many of their compounds, so one that has been made can seem unstable, most of all where that element is among its competing phases.", "r²SCAN can give a metal moments that are too large, or that the real one lacks, and can choose the wrong order."], "caution": "The crystal's structure or ground state is in some doubt; see the notes after the results.", "values": {"filled_shells": {"Co 3d": {"electrons_per_atom": 8.0, "centre_eV": -1.72, "lower_mark_eV": -3.7, "upper_mark_eV": -0.6}, "Ru 4d": {"electrons_per_atom": 7.5, "centre_eV": -2.19, "lower_mark_eV": -5.2, "upper_mark_eV": -0.5}, "Ga 4s": {"electrons_per_atom": 1.0, "centre_eV": -7.62, "lower_mark_eV": -10.2, "upper_mark_eV": -4.6}, "Ga 4p": {"electrons_per_atom": 2.2, "centre_eV": -4.29, "lower_mark_eV": -8.6, "upper_mark_eV": -1.3}}, "states_at_the_fermi_level_per_eV_per_atom": 0.43, "mean_states_per_eV_per_atom_in_ranges_from_the_fermi_level": {"−1.5 to 0 eV": 1.25, "−0.3 to 0 eV": 0.61, "0 to 0.3 eV": 0.37, "0 to 1.5 eV": 0.37}, "shares_at_the_fermi_level_percent": {"Ru 4d": 51, "Co 3d": 29, "Ga 4p": 14, "Ga 4s": 1, "the rest": 5}, "states_at_the_fermi_level_per_eV_per_atom_of_its_element": {"Co 3d": 0.49, "Ru 4d": 0.88, "Ga 4s": 0.009, "Ga 4p": 0.12}}, "structure": {"cell": {"a": 2.959, "c": 5.787}, "sites": [["Co", "1a", 0, 0, 0], ["Ru", "1b", 0, 0, 0.5], ["Ga", "2h", 0.5, 0.5, 0.2416]], "relaxed_in": "r²SCAN", "starting_structure": "a calculated one from the Open Quantum Materials Database"}, "ground_state": {"method": "r²SCAN", "program": "our DFT code", "energy_above_hull_meV_per_atom": 74, "magnetic_order": "antiferromagnetic"}, "notes_on_the_results": {"notes": ["Within 1.5 eV of the Fermi level the density of states, per eV and atom and averaged over about 0.1 eV, is highest (1.77) at −1.20 eV. It stays above half of that from −2.12 to −0.28 eV, which reaches beyond those 1.5 eV. Within 1.5 eV of the Fermi level it is lowest (0.26) at +0.65 eV.", "The remaining notes are on the crystal's structure and ground state.", "Another structure of this formula, one from the Materials Project in space group Fm-3m, lies 12 meV per atom below the crystal.", "In its magnetic order, a distortion strains the crystal by up to 0.9%, which is averaged out in the structure that is given."]}, "run_times": {"this_property": ["Our DFT code, r²SCAN single point with density of states (8 atoms, 588 k-points, 3,718-point k-mesh for the density of states, spin-polarised): 56 s on 16 vCPUs (AMD EPYC)."]}}